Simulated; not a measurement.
{"formula": "SiAsPo3", "space_group": "R-3", "property": "optical response and colour of a metal", "method": {"name": "r²SCAN+rVV10", "program": "dft", "known_error": "In our tests on 21 metals, its reflectance near 633 nm missed the measured one by 4 percentage points in the median, but by 19 to 28 in copper, TiN and AuAl₂, and in an earlier test by 38 in VN."}, "notes": ["The spectrum is that of independent particles, without local fields or spin–orbit coupling. The free electrons' damping isn't calculated, but taken as 0.1 eV. The transitions between bands are smeared by 0.1 eV, and their lifetimes, which would smooth peaks and dips, are left out.", "A reflectance is a flat surface's at normal incidence, and the colour is that of its mirror reflection in daylight. They and ε are means over polarisations. The film is free-standing and has that mean ε, and the sunlight is AM1.5G. The sphere is far smaller than the wavelength, and a value for a range is a mean over photon energy. The dip is the lowest clear local minimum from 390 to 750 nm, and its place is only rough.", "Local fields would change ε most for light polarised perpendicular to its layers.", "The remaining notes are on the crystal's structure and ground state.", "Nearly all the compounds of Po from which the hull is built are copies of like elements' compounds, so a missing competing phase is likelier than usual."], "caution": "Some of these results are doubtful; see the notes after them.", "structure": {"cell": {"a": 7.189, "c": 21.236}, "sites": [["As", "6c", 0, 0, 0.1674], ["Si", "6c", 0, 0, 0.446], ["Po", "18f", -0.0026, 0.3494, 0.5897]], "relaxed_in": "r²SCAN+rVV10", "starting_structure": "a guess, made by putting other elements into a known structure and scaling its cell"}, "values": {"unscreened_plasma_energy_of_free_electrons_eV": null, "polarisation_of_plasmon_and_onset": "none, as they are those of the mean ε", "lowest_plasmon_eV": null, "interband_onset_eV": null, "reflectance_percent": {"450 nm": 62, "550 nm": 59, "633 nm": 59, "650 nm": 59}, "permittivity_at_633_nm": {"ε1": 8.1, "ε2": 35}, "dip_in_reflectance": {"wavelength_nm": 700, "reflectance_percent": 57}, "interband_ε2": {"0.5 eV": 5.0, "0.75 eV": 10, "1 eV": 18, "1.25 eV": 42, "1.5 eV": 37, "2 eV": 34, "3 eV": 19, "5 eV": 7.3}, "colour_CIELAB": {"L*": 81, "a*": 1, "b*": -3, "C*": 3}, "sunlight_absorbed_by_an_opaque_piece_percent": 41, "daylight_through_a_10_nm_film_percent": 14, "width_of_hyperbolic_range_eV": 0.0, "absorption_of_a_small_sphere_in_water_um2_per_um3": {"400 to 700 nm": 9.8, "700 to 1350 nm": 2.4}, "mean_interband_ε2_from_800_to_2500_nm": 24}, "ground_state": {"method": "r²SCAN+rVV10", "program": "dft", "energy_above_hull_meV_per_atom": 131, "magnetic_order": "none"}, "notes_on_the_results": {"notes": ["In this method it is a semimetal, whose few free carriers depend on how the Fermi level is smeared. Their plasma energy comes out about 0.3 eV, which is too rough to count as a value, and the plasmon gets none either.", "Up to 8 eV, the mean ε₂ of the transitions between bands has a local peak of 43 at 1.3 eV. It is already over 1 at 0.3 eV, the lowest energy that is looked at, so no onset is given.", "At 633 nm, depending on the polarisation, it reflects 61% across c and 56% along c, a contrast of 6 points by the unrounded values.", "The absorption of a small sphere of it in water has no strong, clear peak between 0.5 and 5 eV, but rises to 72 μm² per μm³ by 5 eV. The sphere's plasmon needs ε₁ near −3.5 and a small ε₂.", "From 2.21 eV to 2.60 eV, ε₁ is negative for one polarisation and positive for another. But to count as hyperbolic it has to be larger in size than ε₂ in both, and no such range is 0.05 eV wide. Within that stretch it comes nearest at 2.50 eV, where ε is −2.9 + 28i across c and 2.8 + 26i along c.", "The remaining notes are on the crystal's structure and ground state.", "The ground state's bands, in r²SCAN+rVV10, touch or overlap only slightly, and that functional can close a real gap."]}, "run_times": {"this_property": ["r²SCAN+rVV10 single point with independent-particle optics (10 atoms, 100 k-points, 85 empty bands, k·p interpolation between the k-points): 45 min on 4 vCPUs (Intel Xeon)."]}}